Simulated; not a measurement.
{"formula": "Rb4Nd3SmSe8", "space_group": "R-3m", "property": "band gap", "method": {"name": "HSE06, without phonons or spin–orbit coupling", "program": "our DFT code", "known_error": "In our tests on six semiconductors with 4f electrons in the core, HSE06's gap was narrower than the measured one, mostly an edge of absorption, by 0.35 eV on average and by up to 0.6."}, "notes": ["Whether the gap is direct is left open, since the calculated cell is nearly 4 copies of a smaller one, whose bands it folds together.", "Real 4f levels can lie within the gap, and absorb light below it.", "The remaining notes are on the crystal's structure and ground state.", "Nd and Sm are calculated as trivalent, with their 4f electrons held in the core, so those moments and levels are left out. Their PAW files are pslibrary's, regenerated with an added f projector that was set by agreement with VASP.", "Sm's empty 4f level may really lie below the conduction band, and narrow the gap."], "values": {"band_gap_eV": 2.64, "gap_type": null, "least_direct_gap_eV": null}, "structure": {"cell": {"a": 8.64, "c": 23.737}, "sites": [["Rb", "3a", 0, 0, 0], ["Rb", "9e", 0.5, 0, 0], ["Nd", "9d", 0.5, 0, 0.5], ["Sm", "3b", 0, 0, 0.5], ["Se", "6c", 0, 0, 0.2347], ["Se", "18h", 0.1652, 0.8348, 0.5676]], "relaxed_in": "r²SCAN+rVV10", "starting_structure": "a calculated one from the Alexandria database"}, "ground_state": {"method": "r²SCAN+rVV10", "program": "our DFT code", "energy_above_hull_meV_per_atom": 1, "band_gap_eV": 2.16, "magnetic_order_without_4f_moments": "none"}, "run_times": {"this_property": ["Our DFT code, HSE06 single point with band energies (16 atoms, 25 k-points, bands at 3 k-points): 5.2 min on 16 vCPUs (Intel Xeon)."]}}